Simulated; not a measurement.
{"material": "amorphous B₆₀Si₄₀ oxide", "family": "silicate glasses and oxynitrides", "design": {"base": "B", "second": "Si", "second_percent": 40, "third": null, "third_percent": 0, "fourth": null, "fourth_percent": 0, "nitrogen": 0}, "nominal_atomic_percent": {"B": 22.22, "O": 62.96, "Si": 14.81}, "method": "One cell of this glass, which learned potentials quenched from the melt and DFT then relaxed. One cell's values scatter about the glass's. Springs kept the hot anions from pairing. So fast a quench leaves more disorder than a real glass has, and the composition may really crystallise or unmix. VASP then calculated the cells in r²SCAN+rVV10 at one k-point, without spin. A cell counts as relaxed if no force is over 0.15 eV/Å. A learned potential proposes how the ions follow a strain or a field, and directions in which it slides are pinned. That can leave one cell's modulus a fifth too high. The moduli are Voigt's averages, an upper bound. Neighbours are counted within 1.32 times the cation's usual distance to its three nearest anions, and their means are over the cations. The mean bond length averages each kind of bond's median. The formation energy is from the elements' crystals and molecules, whose runs had their own cutoff and k-meshes, with no correction. The electrons' responses are plain r²SCAN's. The spectrum is of independent electrons on a finer mesh, with the empty bands raised by HSE06's shift. Tauc's line is fitted where α is 30,000 to 200,000 per cm, and no gap is given where it ends well below the cells' lowest transitions. The index is at 633 nm, from ε∞ in a finite field, with that spectrum's dispersion.", "check_against_measurements": {"summary": "Against measurements on dense films and bulk glasses of oxides and oxynitrides, this method's mean error, and its root-mean-square error in a change, were: density 1% low and 5% (45 cases); Young's modulus 18% low and 21% (29 cases); index 1% high and 3% (34 cases); dielectric constant κ 3% low and 37% (76 cases); Tauc gap 13% low and 23% (31 cases, and 1 with no value). Over amorphous materials of all sorts, they were 1% high and 2% for 50 bond lengths, and 1% high and 13% for 53 coordination numbers. No formation energy or thermal conductivity was compared.", "properties": {"density": {"bar": "met", "least_change_taken_as_resolved": "12%"}, "Young's modulus": {"bar": "missed, with an error in a change of 21% (23% among films), against a bar of 11% and 64% for predicting no change", "least_change_taken_as_resolved": "26%"}, "refractive index": {"bar": "missed, with an error in a change of 4.1% among films, against a bar of 3.5% and 19% for predicting no change", "least_change_taken_as_resolved": "7%"}, "dielectric constant κ": {"bar": "missed, with an error in a change of 37% (45% among films), against a bar of 15% and 90% for predicting no change", "least_change_taken_as_resolved": "57%"}, "Tauc gap": {"bar": "missed, with an error in a change of 23%, against a bar of 9% and 39% for predicting no change", "least_change_taken_as_resolved": "26%"}, "mean bond length": {"bar": "missed, with an error in a change of 2.7% among films, against a bar of 2% and 22% for predicting no change", "least_change_taken_as_resolved": "4%"}, "mean coordination number": {"bar": "missed, with an error in a change of 13% (15% among films), against a bar of 10% and 69% for predicting no change", "least_change_taken_as_resolved": "17%"}}}, "atoms_in_the_cell": {"B": 22, "O": 63, "Si": 15}, "density_g_per_cm3": 2.109, "youngs_modulus_gpa": 37.419, "mean_coordination": 3.378, "mean_bond_length_angstrom": 1.487, "formation_energy_ev_per_atom": -2.714, "bulk_modulus_gpa": 25.122, "shear_modulus_gpa": 14.946, "failures": [], "structure_from_the_learned_potential": {"cubic_cell_side_angstrom": 10.989, "positions_angstrom": {"B": [[10.504, 6.017, 0.015], [1.253, 5.384, 9.398], [4.427, 8.757, 2.439], [8.181, 7.034, 10.689], [2.286, 5.211, 3.471], [0.881, 4.518, 1.654], [10.532, 2.11, 9.538], [6.299, 10.735, 6.131], [4.527, 6.398, 6.357], [4.698, 3.112, 4.947], [5.039, 3.992, 2.587], [7.701, 7.645, 8.265], [2.989, 6.54, 10.822], [2.845, 2.243, 6.211], [0.184, 8.709, 8.06], [4.704, 9.02, 9.197], [5.567, 2.015, 1.266], [10.413, 2.791, 0.866], [8.666, 7.658, 3.503], [2.463, 10.963, 5.46], [7.613, 10.102, 8.008], [8.959, 1.528, 4.974]], "O": [[10.534, 2.53, 8.255], [0.6, 8.882, 1.455], [3.056, 8.603, 2.409], [10.86, 9.317, 9.239], [5.039, 9.721, 1.69], [1.647, 2.47, 6.795], [1.31, 4.565, 8.323], [7.717, 4.637, 5.054], [1.474, 8.339, 7.797], [6.912, 0.056, 7.259], [4.717, 1.156, 0.641], [9.448, 9.945, 0.409], [5.946, 2.737, 5.321], [9.159, 8.506, 2.555], [5.256, 6.221, 5.212], [8.863, 7.868, 4.855], [8.42, 10.521, 8.999], [2.338, 7.72, 10.984], [3.683, 3.248, 5.858], [4.275, 6.383, 0.325], [3.497, 7.286, 6.436], [2.11, 4.787, 2.185], [6.802, 1.613, 1.697], [0.062, 9.254, 4.799], [0.15, 6.707, 5.478], [8.478, 1.654, 3.707], [10.684, 3.043, 10.532], [9.295, 2.111, 1.209], [2.765, 10.291, 0.47], [1.5, 4.709, 4.469], [10.68, 4.204, 6.266], [5.423, 5.292, 2.717], [4.405, 3.359, 3.639], [3.919, 9.293, 8.123], [5.203, 3.327, 1.419], [9.977, 4.975, 3.841], [9.997, 0.678, 5.233], [7.371, 6.482, 7.648], [10.165, 8.489, 7.146], [2.433, 5.549, 10.077], [5.784, 10.463, 5.061], [3.178, 6.178, 3.735], [6.961, 3.908, 7.471], [5.238, 7.766, 9.372], [8.417, 2.235, 6.006], [8.007, 6.521, 3.13], [0.234, 5.554, 1.071], [5.18, 7.885, 3.155], [10.483, 0.806, 9.881], [2.609, 9.672, 5.851], [0.05, 5.975, 9.746], [6.952, 6.983, 0.317], [9.263, 6.494, 0.314], [10.492, 10.806, 2.768], [7.936, 3.932, 2.513], [1.528, 0.342, 4.512], [4.863, 5.63, 7.423], [7.388, 8.817, 7.634], [8.325, 7.663, 9.479], [4.999, 10.039, 10.061], [3.244, 0.947, 6.001], [0.307, 3.285, 1.78], [6.086, 5.27, 9.62]], "Si": [[2.158, 8.905, 1.09], [4.764, 6.423, 3.682], [0.551, 3.469, 7.416], [8.365, 5.026, 3.63], [6.329, 5.29, 8.017], [4.384, 10.58, 0.469], [10.296, 8.075, 5.579], [5.625, 6.593, 10.456], [7.273, 3.383, 5.974], [0.067, 5.16, 5.027], [9.777, 10.351, 9.864], [10.154, 9.537, 1.807], [8.122, 2.333, 2.299], [2.888, 8.639, 7.054], [0.018, 10.786, 4.307]]}}, "structure_relaxed_by_dft": {"cubic_cell_side_angstrom": 10.949, "positions_angstrom": {"B": [[10.488, 6.056, 0.029], [1.238, 5.344, 9.353], [4.334, 8.749, 2.422], [8.163, 7.103, 10.68], [2.259, 5.235, 3.531], [0.94, 4.568, 1.671], [10.547, 2.099, 9.524], [6.154, 10.837, 6.15], [4.592, 6.328, 6.414], [4.804, 2.923, 4.973], [5.165, 3.952, 2.585], [7.673, 7.705, 8.245], [3.006, 6.478, 10.743], [2.743, 2.16, 6.098], [0.131, 8.663, 8.037], [4.668, 8.954, 9.192], [5.537, 2.067, 1.152], [10.474, 2.805, 0.885], [8.567, 7.639, 3.497], [2.516, 10.791, 5.456], [7.527, 10.159, 7.991], [8.977, 1.544, 4.852]], "O": [[10.489, 2.505, 8.235], [0.546, 8.756, 1.305], [2.973, 8.513, 2.321], [10.786, 9.283, 9.212], [4.92, 9.785, 1.75], [1.566, 2.516, 6.649], [1.28, 4.547, 8.262], [7.497, 4.508, 4.966], [1.409, 8.297, 7.732], [6.793, 0.157, 7.274], [4.653, 1.2, 0.574], [9.339, 9.909, 0.397], [5.845, 2.619, 5.794], [9.118, 8.454, 2.548], [5.314, 6.409, 5.253], [8.747, 7.886, 4.846], [8.378, 10.574, 8.946], [2.394, 7.696, 10.821], [3.544, 3.065, 5.482], [4.278, 6.312, 0.317], [3.499, 7.103, 6.673], [2.162, 4.889, 2.211], [6.795, 1.648, 1.512], [0.012, 9.256, 4.835], [0.074, 6.706, 5.418], [8.367, 1.622, 3.63], [10.768, 3.029, 10.511], [9.344, 2.136, 1.219], [2.704, 10.265, 0.417], [1.383, 4.695, 4.429], [10.529, 4.229, 6.269], [5.35, 5.29, 2.777], [4.995, 3.106, 3.643], [3.842, 9.254, 8.157], [5.174, 3.381, 1.346], [9.815, 4.943, 3.852], [10.098, 0.796, 5.057], [7.393, 6.53, 7.625], [10.044, 8.432, 7.147], [2.419, 5.468, 10.047], [5.628, 10.588, 5.08], [3.177, 6.125, 3.942], [7.25, 3.926, 7.539], [5.217, 7.697, 9.317], [8.454, 2.197, 5.928], [7.877, 6.507, 3.148], [0.253, 5.576, 1.082], [5.1, 7.891, 3.134], [10.474, 0.798, 9.882], [2.704, 9.481, 5.779], [0.051, 5.971, 9.709], [6.931, 7.027, 0.349], [9.258, 6.568, 0.331], [10.551, 10.707, 2.683], [7.86, 3.928, 2.428], [1.657, 0.215, 4.423], [5.007, 5.406, 7.333], [7.296, 8.87, 7.625], [8.281, 7.739, 9.469], [4.996, 9.948, 10.077], [3.127, 0.833, 6.154], [0.395, 3.321, 1.805], [6.182, 5.263, 9.614]], "Si": [[2.115, 8.844, 0.982], [4.746, 6.444, 3.743], [0.493, 3.468, 7.36], [8.216, 4.992, 3.599], [6.466, 5.254, 8.018], [4.322, 10.58, 0.459], [10.184, 8.068, 5.569], [5.636, 6.563, 10.435], [7.289, 3.312, 6.042], [10.916, 5.151, 5.009], [9.715, 10.336, 9.827], [10.102, 9.451, 1.749], [8.087, 2.329, 2.213], [2.874, 8.526, 7.073], [0.11, 10.739, 4.222]]}}, "run_times": ["melt and quench on the learned potential PET-MAD-S 1.6, 4 runs (100 atoms): 7,244 to 7,399 s each on 4 vCPUs (AMD EPYC).", "r²SCAN+rVV10 relaxation in VASP, 6 runs (97 to 100 atoms): 452 to 951 s each on 16 vCPUs (AMD EPYC, Intel Xeon).", "r²SCAN response to a field in VASP, 4 runs (97 to 100 atoms): 725 to 1,238 s each on 16 vCPUs (AMD EPYC, Intel Xeon).", "r²SCAN response to a field in VASP (again, by damped steps, as the Born charges had missed their sum rule), 3 runs (97 to 100 atoms): 1,096 to 2,250 s each on 16 vCPUs (AMD EPYC, Intel Xeon).", "r²SCAN+rVV10 force constants in VASP, 4 runs (97 to 100 atoms): 443 to 661 s each on 16 vCPUs (AMD EPYC, Intel Xeon).", "r²SCAN+rVV10 elastic constants in VASP, 5 runs (97 to 100 atoms): 650 to 1,153 s each on 16 vCPUs (AMD EPYC, Intel Xeon).", "HSE06 levels in VASP, 4 runs (97 to 100 atoms): 75 to 159 s each on 16 vCPUs (AMD EPYC, Intel Xeon).", "r²SCAN optical spectrum in VASP, 4 runs (97 to 100 atoms): 413 to 662 s each on 16 vCPUs (AMD EPYC, Intel Xeon).", "melt and quench on the learned potential PET-MAD-S 1.6 (with VASP's single points, to correct its pressure), 2 runs (97 atoms): 5,304 to 5,675 s each on 4 vCPUs (Intel Xeon).", "r²SCAN+rVV10 elastic constants in VASP, with no result: 656 s on 16 vCPUs (AMD EPYC)."]}